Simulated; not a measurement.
{"formula": "BaY(PO4)2", "space_group": "C2/m", "property": "band gap", "method": {"name": "HSE06, without phonons or spin–orbit coupling", "program": "dft", "known_error": "We have no test on such magnets, and in our tests on 44 magnetic insulators of 3d metals HSE06 missed the measured gap by 0.7 eV on average."}, "notes": ["The least direct gap is taken within one spin.", "Coordinates of k are in the reciprocal axes of the conventional cell.", "The remaining notes are on the crystal's structure and ground state.", "r²SCAN can choose the wrong magnetic order, or give one to a crystal that really has none."], "caution": "The crystal's structure or ground state is in some doubt; see the notes after the results.", "structure": {"cell": {"a": 9.382, "b": 5.444, "c": 7.504, "beta": 95.67}, "sites": [["Ba", "2a", 0, 0, 0], ["Y", "2c", 0, 0, 0.5], ["P", "4i", 0.3462, 0, 0.7564], ["O", "4i", 0.183, 0, 0.7182], ["O", "4i", 0.3731, 0, 0.9666], ["O", "8j", 0.0887, 0.2679, 0.3155]], "relaxed_in": "r²SCAN", "starting_structure": "a calculated one from the Alexandria database"}, "values": {"band_gap_eV": 1.83, "gap_type": "indirect", "valence_top_at": "Γ", "conduction_bottom_at": "zone-boundary point k = (1, 0, −0.5)", "least_direct_gap_eV": 1.97, "least_direct_gap_at": "zone-boundary point k = (0.5, 0.5, 0)", "sizes_of_the_largest_moments_within_atomic_spheres_μB": {"O": 0.35}}, "ground_state": {"method": "r²SCAN", "program": "dft", "energy_above_hull_meV_per_atom": 127, "band_gap_eV": 0.69, "magnetic_order": "ferromagnetic", "kind_of_order_is_decided_in_this_method": false}, "notes_on_the_results": {"notes": ["Both edges belong to the minority spin.", "The remaining notes are on the crystal's structure and ground state.", "The crystal's relaxation began in space group P-3m1 with 12 atoms in the primitive cell, and didn't keep that symmetry.", "The magnetic order is undecided, since the lowest states are too close to rank with confidence.", "The gap depends on the order: in r²SCAN and on the same k-points, another state, with opposed spins and no net moment, has a gap that is 0.16 eV wider."]}, "run_times": {"this_property": ["HSE06 single point with band energies (12 atoms, 48 k-points, bands at 4 k-points, spin-polarised): 26 s on 16 vCPUs (AMD EPYC)."]}}